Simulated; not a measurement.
{"formula": "CaIrInSn", "space_group": "Amm2", "property": "orbital make-up of the electronic states", "method": {"name": "r²SCAN, with Löwdin's projections of the states", "program": "our DFT code", "known_error": "In our tests on 61 crystals, our DFT code and VASP agreed within 0.05 eV on a centre and 1 point on a share nine times in ten, but another choice of orbitals often changes a share by 10 to 60% of itself, and typically moves a centre by 0.1 eV, or by 0.3 for an early metal's d and 0.7 for a metal's p."}, "notes": ["Our DFT code projects the states on free atoms' orbitals, made orthogonal by Löwdin's method, and our own script averages over energy, so counts and shares are approximate.", "A shell's centre is the mean energy of the middle 80% of its filled states, over all its element's atoms, and its marks are the means around their 10% and 90% points. Its count includes its share of the bonds, so a formally empty shell has one too.", "Energies are from the Fermi level, and states are counted down to −12 eV, or −17 for In 5s, In 5p, Sn 5s and Sn 5p. A shell may have gaps between its marks, so its centre is a mean and needn't be a level. Weight in a distant band can pull a mark far out, and the centre too.", "Densities of states are of both spins, and are converged to about 5%, except beside narrow peaks and in dips. Those at the Fermi level are averaged over about 0.1 eV, so beside a steep edge they take in its tail.", "The rest of the states lies in shells that aren't named, such as most elements' outer s, or in no orbital, as between the atoms. Most metals' empty p shells aren't projected on, so their neighbours' counts and shares take in part of that weight.", "The empty d shell of Ca is projected on for the shares, and not for the counts.", "The d shell of Ca is wide enough to take in part of the neighbours' states, so its weight at the Fermi level can be too high.", "These states are calculated without spin–orbit coupling, which would split In 5p, Ir 5d and Sn 5p."], "structure": {"cell": {"a": 7.695, "b": 4.35, "c": 10.672}, "sites": [["Ca", "2a", 0, 0, 0], ["Ca", "2b", 0.5, 0, 0.134], ["Ir", "2a", 0, 0, 0.2783], ["Ir", "2b", 0.5, 0, 0.8513], ["In", "4c", 0.3007, 0, 0.423], ["Sn", "4c", 0.2009, 0, 0.7171]], "relaxed_in": "r²SCAN", "starting_structure": "a calculated one from the Open Quantum Materials Database"}, "values": {"filled_shells": {"Ir 5d": {"electrons_per_atom": 8.3, "centre_eV": -2.38, "lower_mark_eV": -4.1, "upper_mark_eV": -1.1}, "In 5s": {"electrons_per_atom": 1.3, "centre_eV": -5.79, "lower_mark_eV": -8.6, "upper_mark_eV": -1.8}, "In 5p": {"electrons_per_atom": 2.3, "centre_eV": -3.0, "lower_mark_eV": -7.4, "upper_mark_eV": -0.5}, "Sn 5s": {"electrons_per_atom": 1.4, "centre_eV": -7.68, "lower_mark_eV": -9.7, "upper_mark_eV": -2.8}, "Sn 5p": {"electrons_per_atom": 2.9, "centre_eV": -3.16, "lower_mark_eV": -6.5, "upper_mark_eV": -0.6}}, "states_at_the_fermi_level_per_eV_per_atom": 0.4, "mean_states_per_eV_per_atom_in_ranges_from_the_fermi_level": {"−1.5 to 0 eV": 0.57, "−0.3 to 0 eV": 0.44, "0 to 0.3 eV": 0.4, "0 to 1.5 eV": 0.31}, "shares_at_the_fermi_level_percent": {"Ir 5d": 26, "Sn 5p": 23, "In 5p": 22, "Ca 3d": 16, "In 5s": 3, "Sn 5s": 2, "the rest": 9}, "states_at_the_fermi_level_per_eV_per_atom_of_its_element": {"Ca 3d": 0.25, "Ir 5d": 0.42, "In 5s": 0.044, "In 5p": 0.35, "Sn 5s": 0.032, "Sn 5p": 0.38}}, "ground_state": {"method": "r²SCAN", "program": "our DFT code", "energy_above_hull_meV_per_atom": 0, "magnetic_order": "none"}, "notes_on_the_results": {"notes": ["Within 1.5 eV of the Fermi level the density of states, per eV and atom and averaged over about 0.1 eV, is highest (0.80) at −1.40 eV. Within 1.5 eV of the Fermi level it is lowest (0.19) at +1.15 eV."]}, "run_times": {"this_property": ["Our DFT code, r²SCAN single point with density of states, 2 runs (8 atoms, 405 k-points, 2,304-point k-mesh for the density of states): 59 to 60 s each on 16 vCPUs.", "Of these, the runs added for the analysis of the shells (methods run: r²SCAN) used 16 vCPU-minutes.", "Of these, the runs added for the analysis of the Fermi level (methods run: r²SCAN) used 16 vCPU-minutes.", "A calculation may also rest on runs that weren't added for it."]}}